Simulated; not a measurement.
{"formula": "Li5ReO6", "space_group": "C2/m", "property": "a calculation that gave no result", "of": {"calculation": "the study of a defect in DD-RSH-CAM", "settings": {"put": "W", "on": "Re"}}, "method": {"name": "the study of a defect in DD-RSH-CAM, for the crystal as relaxed in r²SCAN", "program": "VASP 6.6.1"}, "notes": ["The remaining notes are on the crystal's structure and ground state.", "The gap in r²SCAN is typically 20 to 30% too narrow, by our tests."], "structure": {"cell": {"a": 5.029, "b": 8.676, "c": 4.997, "beta": 110.03}, "sites": [["Li", "2a", 0, 0, 0], ["Li", "4g", 0, 0.3233, 0], ["Li", "4h", 0, 0.1663, 0.5], ["Re", "2d", 0, 0.5, 0.5], ["O", "4i", 0.2717, 0, 0.7266], ["O", "8j", 0.2304, 0.3468, 0.734]], "relaxed_in": "r²SCAN", "starting_structure": "a measured one from the Crystallography Open Database"}, "ground_state": {"method": "r²SCAN", "program": "our DFT code", "energy_above_hull_meV_per_atom": 0, "magnetic_order": "none"}, "notes_on_the_results": {"notes": ["Not enough of the hybrid's runs finished soundly to give an energy."]}, "run_times": {"this_calculation": ["Our DFT code, r²SCAN DFPT permittivity and Born charges with their ground state (12 atoms, 135 k-points, further k-points of its own for the field's response): 10 s on 16 vCPUs (AMD EPYC).", "Our DFT code, RPA@r²SCAN dielectric matrix at one q-point with its ground state (12 atoms, 5 k-points, 919 empty bands, 150 eV screening cutoff): 9 s on 16 vCPUs (Intel Xeon).", "Our DFT code, DD-RSH-CAM single point (12 atoms, 100 k-points): 45 s on 16 vCPUs (Intel Xeon).", "Our DFT code, DD-RSH-CAM's screened stand-in single point with band energies (12 atoms, 100 k-points, bands at 6 k-points): 88 s on 16 vCPUs (Intel Xeon).", "Our DFT code, r²SCAN single point (12 atoms, 100 k-points): 5 s on 4 vCPUs (AMD EPYC).", "Our DFT code, HSE06 single point with band energies (12 atoms, 100 k-points, bands at 6 k-points): 57 s on 16 vCPUs (Intel Xeon).", "Our DFT code, r²SCAN single point with band energies (12 atoms, 6×6×6 k-mesh, bands at 4 k-points): 5 s on 4 vCPUs (AMD EPYC).", "Our DFT code, r²SCAN DFPT Γ-point phonons, permittivity and Born charges with their ground state (12 atoms, 135 k-points, further k-points of its own for the field's response): 17 s on 16 vCPUs (AMD EPYC).", "pydefect, finite-size charge corrections, 20 runs: 2 to 3 s each on 4 vCPUs, summing to 46 s."]}}